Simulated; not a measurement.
{"film": "amorphous InGaZnO₄ of low density (4.75 g/cm³)", "defect": "one added H", "method": "Plane-wave PAW DFT in VASP 6.6.1, with the potentials In_d, Ga_d_GW, Zn, O and H, at 450 eV, in a periodic amorphous cell of about 72 metal atoms, made self-consistent at the one k-point (¼, ¼, ¼). Each run begins with a rough one in PBEsol, which in a charged cell gives a BRMIX warning, as it starts from neutral atoms. Every run is a single point at a structure that r²SCAN relaxed in our DFT code, in a cell that a learned potential had quenched. A defect's structure is a minimum from a search about one site. It needn't be the lowest there, nor its charge the stable one. The cell has one defect for about 100 O, and a uniform background cancels any charge. Its O are matched to the perfect film's by the least movement, which also names any vacant site, and a distance from the defect is from the nearest of that site and its H. r²SCAN and LAK are meta-GGAs, and HSE06 is a screened hybrid. A shift is a core electron's binding energy, as XPS sees it, less its element's mean in the perfect cell. An initial-state shift has no hole, and is that of the depth of r²SCAN's 1s level, for the metals too. A shift with the hole comes from the cost in total energy of taking an electron from one atom's O 1s, In 3d, Ga 2p or Zn 2p shell and out of the cell, while the valence electrons relax, without spin, and the atoms and the other core electrons are held. That cost less the 1s level's depth is set against its mean over eight O, or two atoms of that metal, drawn at random from the perfect cell, and the difference is added to the initial-state shift. A defect's cell is aligned with the perfect one on the levels of the half of the atoms that lie furthest from the defect. The atoms described are any hydroxyl's O, the nearest metal to any H on metal and, where electrons are trapped, the nearby metal or pair of metals whose spheres gain most s electrons in r²SCAN. Beside an H, those must also match the metals that hold the electrons in our DFT code. If that leaves no O or no metal, the most changed one is added, which is that within 4 Å whose 1s level the defect moves most, up or down. In, Ga and Zn count as bonded to O within 2.65, 2.35 and 2.5 Å, and to H within 2.45, 2.2 and 2.25, and H to O within 1.3.", "film's_making": "The film is modelled by 8 cubic, periodic and stoichiometric cells of 168 atoms, with no surface and no hydrogen of their own. A learned potential cooled each from a melt, at 10 K/ps from 1,900 to 700 K, in a swollen box that it then released, which left it less dense, with wider voids. r²SCAN relaxed the cells to zero pressure, though a cube keeps a shear stress of about 1 GPa, and aged them: it put a vacancy (neutral, and +2) or a proton at each O, or a hydride beside each metal atom, relaxed, undid that and relaxed again, and kept any form that was over 0.04 eV lower with no O–O or metal–metal bond. A wider search can still find lower ones. A sputtered or ALD film isn't made so, and its structure may differ.", "known_errors": "An initial-state shift can have the wrong sign beside a defect: in our first 450 or so defects, r²SCAN's hole added 0.4 to 1.0 eV at a hydroxyl, and took 0.3 to 1.0 eV from a metal with trapped electrons, 0.2 ± 0.1 from a hydride's metal and 0.1 ± 0.2 from an O beside a vacancy. Beside a charged defect that was alone, with no free carriers, the shifts would be roughly 0.2 eV higher for each positive charge and lower for each negative one, which can be 100% of them, and that isn't added. The few drawn atoms leave the zero of the shifts with a hole unsure by about 0.04 eV, or 8% of a shift of 0.5 eV. In five defects' cells, a cutoff of 600 eV or four k-points moved r²SCAN's shifts by at most 0.01 eV, or 2% of their mean size. Between gases, such shifts were within about 5% of those of PySCF with all electrons, though each metal had only two or three gases. No larger cell was tried, and no second code has repeated a film.", "lab_check": "Against hydroxyls' measured O 1s shifts in eight crystalline hydroxides and oxyhydroxides, r²SCAN's were 14% (0.16 eV) off on average, mostly too small, which passes our bar of 25%. LAK's and HSE06's were 12% off. In amorphous InGaZnO₄, ZnGa₂O₄ and ZnAl₂O₄, seven separations of O 1s from a metal's line, less the same in that metal's own oxide, were 92% (0.23 eV) off in r²SCAN, which misses that bar, though the sources themselves scatter by 0.1 to 0.3 eV. The shifts of metal–metal bonds in GaSe and InSe had the right sign and were 33% too small, but are too few for a test. No shift at a vacancy or a hydride was checked.", "series": "XPS shifts: added H atoms in amorphous InGaZnO₄ of low density (4.75 g/cm³)", "cell": {"name": "cell 7, site 149", "atoms_with_no_defect": "In24 Ga24 Zn24 O96", "side_Å": 13.74, "film's_density_g/cm³": 4.75}, "charge": "+1", "hydrogen_is": "a hydroxyl", "atoms_within_4_Å_of_the_defect_or_described_below,_by_their_numbers_in_this_cell,_xyz_in_Å": "H 168: 0.00 0.00 0.00; O 142: -0.50 -0.46 -0.70; O 79: 1.71 0.74 1.09; Ga 28: 0.73 -1.77 -1.51; O 88: 2.28 -1.07 -0.94; In 11: -2.64 -0.33 -0.57; O 121: 0.60 -2.42 1.40; Zn 68: 2.47 1.53 -0.43; In 19: 2.38 -1.27 1.18; O 107: -0.24 -0.15 3.16; Zn 67: -0.82 0.19 -3.07; O 146: -2.94 0.70 1.25; O 98: 0.49 -1.15 -3.20; Ga 26: -0.31 -2.02 2.92; In 20: 1.57 0.91 3.26; O 149: 0.38 -3.53 -1.17; O 114: -0.35 1.98 -3.16; In 10: -2.29 0.10 3.04; O 81: -2.53 -0.64 -2.83; O 127: -3.30 1.51 -1.40; Zn 56: -3.02 2.45 0.48", "about_this_form": ["A wider search in r²SCAN has since found a lower form at this site and charge."], "atoms": [{"line": "O 1s of atom 142", "is": "a hydroxyl's O", "neighbours_(and_how_many_O_each_metal_has)": "Ga at 1.97 Å (4 O), In at 2.14 Å (5 O), Zn at 2.47 Å (4 O); H at 0.981 Å", "from_the_defect_Å": 0.98, "in_the_perfect_film": "Ga at 1.85 Å (4 O), In at 2.02 Å (5 O), Zn at 2.07 Å (4 O)", "moved_from_there_Å": 0.2, "initial-state_shift_in_r²SCAN_eV": 1.4, "of_which_the_change_from_the_perfect_film_eV": 1.93, "shift_with_the_hole_eV": {"r²SCAN": 2.05, "LAK": 2.19, "HSE06": 2.11}}, {"line": "Zn 2p of atom 67", "is": "the most changed metal within 4 Å", "neighbours": "O at 1.85, 1.88, 1.92 and 2.47 Å; nearest metal Ga at 2.94 Å", "from_the_defect_Å": 3.18, "in_the_perfect_film": "O at 1.89, 1.91, 1.97 and 2.07 Å; nearest metal Ga at 2.73 Å", "moved_from_there_Å": 0.21, "initial-state_shift_in_r²SCAN_eV": 0.6, "of_which_the_change_from_the_perfect_film_eV": 0.89, "shift_with_the_hole_eV": {"r²SCAN": 0.5, "LAK": 0.52, "HSE06": 0.53}}], "other_atoms_within_4_Å": {"columns": "the atom (and its neighbours), its distance from the defect in Å, its initial-state shift in r²SCAN, and the change in that from the perfect film, in eV", "rows": ["O 79 (In2Zn) 2.16 -0.45 0.52", "Ga 28 (4 O) 2.44 0.22 0.58", "O 88 (InGaZn, was InGaZn2) 2.69 -0.21 0.11", "In 11 (5 O) 2.72 0.51 0.50", "O 121 (InGaZn) 2.86 -0.16 0.07", "Zn 68 (3 O, was 4 O) 2.94 0.39 0.29", "In 19 (5 O) 2.95 -0.60 0.23", "O 107 (In2Ga) 3.18 -0.26 0.05", "O 146 (In2Zn) 3.27 0.42 0.19", "O 98 (InGaZn) 3.44 0.06 0.55", "Ga 26 (4 O) 3.56 -0.10 0.05", "In 20 (5 O) 3.73 -0.13 0.19", "O 149 (InGaZn) 3.74 0.55 0.18", "O 114 (In2Zn) 3.74 0.39 0.29", "In 10 (4 O) 3.81 0.47 0.08", "O 81 (InGaZn2) 3.85 0.61 0.52", "O 127 (In2Zn2) 3.89 0.42 0.23", "Zn 56 (4 O) 3.92 0.25 0.08"]}, "initial-state_shifts_in_r²SCAN_of_the_cell's_95_O_other_than_a_hydroxyl's": {"mean_change_from_the_perfect_film_of_the_10_within_4_Å_eV": 0.27, "greatest_eV": {"here": 0.84, "at_the_same_sites_in_the_perfect_film": 0.76}, "number_over_+0.8_eV": {"here": 1, "at_the_same_sites_in_the_perfect_film": 0}}, "rough_addition_to_the_shifts_beside_the_defect_if_it_were_alone,_with_no_background_or_free_carriers,_as_a_point_charge_in_the_film's_calculated_static_permittivity_eV": 0.3, "mean_seconds_for_one_hole_on_16_vCPUs,_with_the_last_two_starting_from_r²SCAN's_orbitals": {"the start in PBEsol": 334, "r²SCAN": 515, "LAK": 662, "HSE06": 3316}, "run_times": ["r²SCAN ground state, with core levels and field gradients, in VASP, 2 runs (168 to 169 atoms): 646 to 931 s each on 16 vCPUs (AMD EPYC, Intel Xeon).", "single points with a core hole in r²SCAN, then LAK, then HSE06, in VASP, 2 runs (169 atoms): 4,199 to 5,458 s each on 16 vCPUs (AMD EPYC).", "LAK ground state, with core levels and field gradients, in VASP (169 atoms): 1,193 s on 16 vCPUs (Intel Xeon).", "HSE06 ground state, with core levels and field gradients, in VASP (169 atoms): 3,696 s on 16 vCPUs (AMD EPYC)."]}